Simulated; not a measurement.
{"formula": "Sr2Pt3CuGa4", "space_group": "P-4m2", "property": "Bader charges", "method": {"name": "r²SCAN, with Bader's analysis of the density", "program": "our DFT code", "known_error": "In our tests on over 100 crystals, our DFT code's and VASP's mean charges of an element differed by 0.01 e in the median, and by about 0.3 e at most, in perchlorates, where our DFT code's match a calculation with all the electrons."}, "notes": ["Sites are numbered by element in the order of the structure's list, and are given only where an element's atoms differ by 0.05 e or more.", "A Bader charge is not an oxidation state: in a salt it's usually smaller, and in an alloy it also counts how the atoms share the space.", "Our own script averages the atoms' charges, and gives any maximum of the density on a bond between two like atoms of a non-metal or metalloid to those atoms.", "Electrons between the atoms, as in an electride, count as an atom's unless the density has a maximum there.", "The values leave out spin–orbit coupling."], "structure": {"cell": {"a": 4.393, "c": 10.156}, "sites": [["Sr", "2g", 0, 0.5, 0.2461], ["Pt", "1a", 0, 0, 0], ["Pt", "2g", 0, 0.5, 0.63], ["Cu", "1b", 0.5, 0.5, 0], ["Ga", "1c", 0.5, 0.5, 0.5], ["Ga", "1d", 0, 0, 0.5], ["Ga", "2g", 0, 0.5, 0.8805]], "relaxed_in": "r²SCAN", "starting_structure": "a calculated one from the Alexandria database"}, "values": {"mean_charges_e": {"Sr": 1.43, "Pt": -1.37, "Cu": -0.24, "Ga": 0.37}, "charges_of_unlike_sites_e": {"Pt1": -1.22, "Pt2": -1.44, "Ga1": 0.48, "Ga2": 0.48, "Ga3": 0.26}, "mean_basin_volumes_Å3": {"Sr": 17.9, "Pt": 26.8, "Cu": 16.8, "Ga": 15.7}}, "ground_state": {"method": "r²SCAN", "program": "our DFT code", "energy_above_hull_meV_per_atom": 3, "magnetic_order": "none"}, "run_times": {"this_property": ["Our DFT code, r²SCAN single point with Bader charges (10 atoms, 432 k-points): 54 s on 4 vCPUs (AMD EPYC)."]}}